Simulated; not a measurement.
{"formula": "Ba2LaWO6", "space_group": "P2_1/c", "property": "electric field gradients and quadrupole couplings", "method": {"name": "r²SCAN+U (U = 3 eV on W)", "program": "dft", "known_error": "In our tests on 74 crystals, none a known magnet or with a U, 83 quadrupole couplings lay typically 10% from the measured ones, but small ones can be far off, and in four salts with nearly degenerate d orbitals Fe's Mössbauer splittings were mostly 1.6 to 3 times too large."}, "notes": ["The gradients are for atoms at rest. Vzz is the tensor's principal value of largest size. A coupling is the size of eQVzz/h, for the isotope's tabulated quadrupole moment Q (Stone, IAEA, INDC(NDS)-0833, 2021). A site's number counts its element's sites in the structure's order.", "Spin–orbit coupling is left out, which can move the gradients at and beside W. In our tests it moved some heavy elements' by next to nothing, and Bi's in Bi₂Se₃ by over half.", "We haven't compared a gradient at W with measurement, so the known error doesn't cover it.", "The gradients are those of the magnetic state, whose order, uneven filling of the orbitals or slight distortion can give a site a gradient or an asymmetry that the structure's symmetry forbids. Where it makes a site's atoms differ, the largest is given. An NQR line leaves out the hyperfine field of that order, which would split it.", "The remaining notes are on the crystal's structure and ground state.", "The gap in r²SCAN+U may be too narrow, but a U on Mo or W can also open a gap in a crystal that is really a metal.", "The magnetic orders were compared without spin–orbit coupling, which is strong on W, and can change which is lowest.", "r²SCAN+U can choose the wrong magnetic order, or give one to a crystal that really has none.", "A U can give moments to a compound with one d electron that really has none, as it does the metal SrVO₃, and VO₂, whose ions really pair."], "caution": "Some of these results are doubtful; see the notes after them.", "values": {"sites": {"Ba": {"Vzz_1e21_V_per_m2": -7.02, "asymmetry": 0.38, "isotope": "137Ba", "quadrupole_coupling_size_MHz": 40.1, "highest_NQR_line_MHz": 20.5}, "La": {"Vzz_1e21_V_per_m2": 7.56, "asymmetry": 0.39, "Vzz_axis": "towards a neighbouring O", "isotope": "139La", "quadrupole_coupling_size_MHz": 37.6, "highest_NQR_line_MHz": 7.94}, "W": {"Vzz_1e21_V_per_m2": 12.3, "asymmetry": 0.44}, "O1": {"Vzz_1e21_V_per_m2": -1.73, "asymmetry": 0.87, "isotope": "17O", "quadrupole_coupling_size_MHz": 1.07, "highest_NQR_line_MHz": 0.289}, "O2": {"Vzz_1e21_V_per_m2": -1.67, "asymmetry": 0.85, "isotope": "17O", "quadrupole_coupling_size_MHz": 1.03, "highest_NQR_line_MHz": 0.28}, "O3": {"Vzz_1e21_V_per_m2": -0.57, "asymmetry": 0.82, "isotope": "17O", "quadrupole_coupling_size_MHz": 0.353, "highest_NQR_line_MHz": 0.096}}}, "structure": {"cell": {"a": 6.111, "b": 6.064, "c": 10.619, "beta": 125.26}, "sites": [["Ba", "4e", 0.2509, 0.0166, 0.7491], ["La", "2a", 0, 0, 0], ["W", "2d", 0.5, 0, 0.5], ["O", "4e", 0.2131, 0.0078, 0.2703], ["O", "4e", 0.274, 0.7042, 0.0306], ["O", "4e", 0.3369, 0.2481, 0.5302]], "relaxed_in": "r²SCAN+U (U = 3 eV on W)", "starting_structure": "a calculated one from the Alexandria database"}, "ground_state": {"method": "r²SCAN+U", "program": "dft", "energy_above_hull_meV_per_atom": 32, "magnetic_order": "ferromagnetic", "kind_of_order_is_decided_in_this_method": false}, "notes_on_the_results": {"notes": ["Where the asymmetry is near 1, Vzz's sign and axis say little.", "The remaining notes are on the crystal's structure and ground state.", "The lowest calculated mixture of competing phases rests on the fitted energy of W, with which that metal's compounds are usually off by 0.1 eV for each of its atoms, and seldom by over 0.3. Alloys and other metal-rich compounds of W are left out in r²SCAN+U, and one of them might lower the mixture.", "The magnetic order is undecided, since the lowest states are too close to rank with confidence.", "The gap depends on the order: in r²SCAN+U and on the same k-points, another state, with opposed spins and no net moment, has a gap that is 0.21 eV wider.", "The electrons with a U may settle in several states, and this is the lowest that a search found in this cell."]}, "run_times": {"this_property": ["r²SCAN+U single point with electric field gradients (20 atoms, 108 k-points, spin-polarised): 57 s on 16 vCPUs (Intel Xeon)."]}}